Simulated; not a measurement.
{"formula": "NaLiSiF6", "space_group": "P312", "property": "spin–orbit splittings at the band edges", "method": {"name": "r²SCAN with spin–orbit coupling", "program": "dft", "known_error": "In our tests on 11 semiconductors with no atom heavier than tellurium, r²SCAN's split-off energies were typically 5% under the measured ones (in Carrier and Wei, arXiv:cond-mat/0403409), while its gaps are usually too narrow, and its spin splittings have had only one test against measurement (Sakano et al., arXiv:1205.3005)."}, "notes": ["The bands, and so the gap, were made self-consistent with spin–orbit coupling, with no atom moved.", "The remaining notes are on the crystal's structure and ground state.", "The gap of a halide in r²SCAN is typically 25 to 35% too narrow, by our tests."], "values": {"r²SCAN_gap_without_the_coupling_eV": 8.88, "r²SCAN_gap_with_the_coupling_eV": 8.87, "valence_top_at": "M", "conduction_bottom_at": "Γ", "valence_spin_splitting_meV": 0, "valence_spin_splitting_coefficient_α_eV_Å": "under 0.05", "conduction_spin_splitting_meV": 0, "conduction_spin_splitting_coefficient_α_eV_Å": "under 0.05"}, "structure": {"cell": {"a": 4.918, "c": 4.785}, "sites": [["Na", "1a", 0, 0, 0], ["Li", "1d", "1/3", "2/3", 0.5], ["Si", "1f", "2/3", "1/3", 0.5], ["F", "6l", 0.3892, 0.0451, 0.7024]], "relaxed_in": "r²SCAN", "starting_structure": "a calculated one from the Alexandria database"}, "ground_state": {"method": "r²SCAN", "program": "dft", "energy_above_hull_meV_per_atom": 0, "magnetic_order": "none"}, "notes_on_the_results": {"notes": ["Without the coupling, the valence edge at M has three levels within 160 meV. With it, the second pair of levels there lies 96 meV lower than the first, and the third 164 meV lower. The closest fit to one threefold level has a split-off energy of 31 meV. That doesn't count as a value, since unrelated levels can fit so small an energy by chance.", "Without the coupling, the conduction edge isn't a threefold level that lies clear of the other bands, so it gets no split-off energy.", "Spins at the valence edge: the band's two branches lie within 1 meV of each other. Near M they have no splitting that is linear in k, or one with a coefficient under 0.05 eV Å. The fit gives about 0.037, which is too small to be resolved here.", "Spins at the conduction edge: the band's two branches lie within 1 meV of each other. Near Γ they have no splitting that is linear in k, or one with a coefficient under 0.05 eV Å."]}, "run_times": {"this_property": ["r²SCAN+SOC single point with band energies (9 atoms, 5×5×5 k-mesh, with a search for the band edges over many further k-points): 11 s on 16 vCPUs (Intel Xeon)."]}}